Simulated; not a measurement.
{"material": "amorphous SiO₂/largely crystalline HfO₂ with an oxide layer of C, at 3.6×10¹⁴ cations/cm²", "family": "thinner and thicker dipole layers between amorphous silica and largely crystalline hafnia", "design": {"dopant": "C", "codopant": null, "share": 50, "cations": 4}, "added_cations_1e14_per_cm2": {"C": 3.63}, "method": "Learned potentials made this structure. NEP89 quenched the two films, and PET-MAD relaxed them, and then, with every mass set to 25 u, melted the middle of the stack at 5000 K, held it at 3200 K for 4.5 ps, cooled it to 1400 K in 9 ps and then to 100 K, and relaxed it. r²SCAN at 500 eV (PAW, Γ point, dipole correction) then relaxed it for up to 12 steps, towards 0.12 eV/Å. Atoms tagged 0 stayed where the potentials put them, and those tagged 2 moved as one body. The undoped stacks' and crystalline oxides' values were calculated beforehand in the DFT code, with the same PAW files. A threshold shift is the vacuum step of a blank, which is the same stack with a layer of HfO₂, less this stack's. In trials with C alone, at eight cations a cell, no chain of bonds joined the silica to the hafnia in 12 of 16 cells. The shift of such a cell is that of two separate faces with the oxide between them, and not of a bonded gate stack. About half of the carbon was free CO₂. The blank's layer has as many cations as this one. What HSE06 adds to the blank is taken from a blank with eight. No cell was tested for whether bonds still join the silica to the hafnia.", "check_against_measurements": "At this dose the method failed its check. With La, Al and Y, mean shifts from the blank were 0.165 V off, where predicting no shift gives 0.166, though the three came out in the measured order. From the stack with no layer, which wasn't the check's zero, they were 0.05 V off. The measured values were interpolated or scaled from other doses, and the other elements and quantities are unchecked at this one. No measured shift was compared for C.", "limits": "There is no silicon channel, gate metal or fixed charge, and the layer was put at the interface by hand. The potentials have no explicit long-range electrostatics. PET-MAD's energies favour large dipoles more than r²SCAN's do, so it probably exaggerates differences between layers. The slab's free faces can set its gap. The melt's height is fixed by an assumed volume for each oxide, which the added thickness mostly repeats.", "note": "This is one small glass. Its step scatters from glass to glass by 0.6 to 1.2 V, depending on the layer, so only the mean of many is a prediction. A state's shares are as the DFT code divides it among the atoms, and another division would give other shares.", "zero_of_the_shifts": "The blank only adds HfO₂ to HfO₂, which should shift nothing, yet its vacuum step lies 0.21 ± 0.05 V from that of the stack with no layer, for an unknown cause. So the zero of these shifts is unsure by about that much, and those from the blank were mostly more negative than the measured ones.", "r2SCAN": {"vacuum_step_hafnia_less_silica_eV": -1.25, "slab_gap_eV": 4.234, "highest_filled_state_shares": {"O": 0.94, "Si": 0.0, "Hf": 0.05, "C": 0.0}, "lowest_empty_state_shares": {"O": 0.41, "Si": 0.0, "Hf": 0.59, "C": 0.0}, "threshold_shift_V": -0.124, "largest_force_left_eV_per_angstrom": 0.763, "dopants": {"C": {"effective_coordination_number": 2.16, "oxygen_bond_angstrom": 1.189, "share_of_its_oxygens_on_Si": 0.22, "share_of_its_oxygens_on_Hf": 0.11}}, "Si_O_Si_bridges": 45, "oxygens_on_one_Si": 6, "O_O_bonds": 0}, "structure_from_the_learned_potentials": {"cell_angstrom": [10.5, 10.5, 28.0], "elements": "O O O O Si O Si O O O O O Si O O Si Si Si O Si Si O O O Si O Si O O Si O O O Si O O O O O Si Si O O Si O O O O O Si Si O O O O O O Si Si O Si O O O Si Si O O Si O O Si O Hf Hf O O O O O O O O O O O O Hf O O Hf Hf O O O Hf Hf O O Hf O Hf Hf O Hf Hf Hf Hf O O Hf O Hf O O O O O O O O O O Hf O O O O Hf Hf Hf Hf O O O O Hf O Hf O O Hf O O O O O C O C O C O O C O", "tags": "010011110010000101000110111100010010000011101100100010111111000110101101212112222211122112221222111211121121112222121111211121222112122222212111111111111111", "positions_angstrom": [[7.958, 3.794, 7.423], [6.158, 8.447, 9.79], [5.118, 6.359, 5.123], [9.864, 5.05, 5.872], [2.879, 9.772, 9.292], [0.75, 2.876, 9.524], [3.149, 4.14, 10.84], [6.29, 9.945, 11.868], [9.252, 0.925, 7.575], [0.346, 1.408, 5.442], [1.94, 5.272, 11.039], [6.62, 9.999, 7.437], [1.799, 3.466, 8.386], [5.679, 4.941, 7.212], [5.818, 0.955, 5.264], [0.835, 6.497, 11.393], [1.825, 1.175, 6.119], [6.1, 8.384, 11.423], [1.164, 7.209, 6.33], [4.845, 2.131, 5.815], [5.746, 4.946, 5.579], [6.443, 3.568, 9.483], [6.726, 2.153, 11.688], [1.703, 10.051, 6.125], [0.958, 1.38, 10.139], [4.658, 7.812, 11.966], [8.225, 6.174, 11.479], [7.394, 4.765, 11.645], [5.318, 7.782, 7.453], [0.31, 5.913, 6.904], [3.46, 8.271, 5.778], [1.826, 7.369, 12.371], [8.858, 8.914, 8.604], [5.643, 9.071, 8.386], [2.821, 8.997, 10.674], [2.117, 8.838, 8.203], [7.311, 4.863, 5.114], [4.976, 3.59, 5.063], [1.847, 2.175, 7.407], [2.095, 8.552, 6.605], [9.472, 7.482, 9.182], [8.864, 8.671, 14.837], [7.92, 0.489, 10.074], [9.296, 1.217, 5.945], [9.829, 6.049, 12.006], [3.146, 3.833, 9.23], [4.357, 10.012, 8.704], [9.771, 6.56, 7.93], [8.337, 6.611, 9.93], [6.4, 3.652, 7.896], [5.002, 7.804, 5.853], [8.697, 2.614, 5.369], [0.33, 7.435, 10.128], [8.28, 0.032, 5.396], [10.397, 0.244, 9.767], [8.527, 0.255, 12.815], [4.742, 4.2, 11.306], [9.02, 0.029, 8.944], [7.409, 0.624, 11.649], [3.111, 9.426, 13.33], [6.719, 10.214, 5.8], [3.318, 1.574, 5.541], [5.481, 2.404, 7.325], [0.368, 10.137, 14.164], [9.242, 10.181, 14.236], [8.514, 4.124, 5.927], [2.353, 0.764, 9.613], [6.064, 8.851, 5.175], [6.317, 3.645, 11.081], [7.27, 7.4, 12.052], [1.253, 4.799, 7.636], [3.116, 8.385, 12.12], [6.182, 2.525, 21.113], [6.593, 9.674, 18.828], [7.647, 2.522, 22.506], [7.793, 1.08, 18.466], [0.629, 4.318, 19.231], [0.929, 6.025, 21.117], [0.93, 9.529, 21.113], [0.932, 2.528, 21.123], [8.905, 9.538, 20.916], [3.693, 7.779, 22.872], [2.969, 8.197, 15.986], [5.285, 5.598, 13.747], [5.789, 7.793, 19.241], [6.499, 4.27, 22.935], [3.656, 9.539, 20.917], [9.393, 0.669, 17.303], [2.929, 2.856, 17.788], [3.692, 4.277, 22.883], [5.069, 7.773, 21.407], [7.652, 6.022, 22.505], [4.114, 4.281, 15.246], [1.254, 7.778, 22.925], [8.908, 2.526, 20.924], [5.063, 0.775, 21.405], [4.295, 4.295, 17.557], [8.14, 3.57, 15.968], [8.073, 6.696, 17.499], [10.313, 0.778, 21.408], [2.512, 0.552, 18.716], [4.082, 7.638, 17.47], [1.246, 9.477, 18.923], [6.505, 7.773, 22.931], [1.159, 6.195, 18.594], [4.056, 1.004, 17.534], [7.652, 9.527, 22.502], [1.218, 2.415, 18.771], [5.391, 0.831, 19.326], [8.216, 9.304, 17.717], [2.402, 6.025, 22.502], [6.179, 9.524, 21.117], [2.4, 2.526, 22.511], [8.939, 4.277, 22.879], [0.318, 9.572, 17.09], [1.248, 0.775, 22.934], [0.023, 0.691, 19.312], [5.816, 7.97, 15.305], [0.049, 7.812, 19.313], [2.928, 5.74, 17.703], [8.939, 0.774, 22.88], [0.307, 6.613, 16.919], [5.239, 4.29, 19.304], [6.876, 5.961, 18.771], [6.496, 0.775, 22.931], [2.594, 7.979, 18.768], [3.69, 0.778, 22.879], [1.251, 4.279, 22.937], [10.317, 7.778, 21.404], [6.715, 2.624, 18.99], [9.336, 7.936, 16.664], [10.316, 4.274, 21.411], [5.443, 5.996, 17.276], [8.906, 6.028, 20.92], [8.944, 7.779, 22.873], [3.659, 6.023, 20.919], [2.4, 9.53, 22.501], [3.656, 2.53, 20.925], [5.064, 4.271, 21.41], [5.05, 9.587, 17.503], [6.18, 6.021, 21.12], [2.131, 9.717, 14.993], [5.497, 2.563, 17.315], [7.793, 4.212, 18.862], [6.601, 2.788, 14.424], [3.135, 0.636, 15.852], [1.332, 2.896, 13.52], [7.392, 3.155, 15.188], [0.096, 2.225, 17.245], [5.946, 9.092, 15.021], [8.806, 0.702, 15.432], [4.708, 4.941, 14.48], [2.677, 2.837, 11.719], [0.855, 1.562, 11.784], [1.577, 2.485, 12.432], [6.055, 10.208, 14.759]]}, "structure_after_r2SCAN": {"cell_angstrom": [10.5, 10.5, 28.0], "elements": "O O O O Si O Si O O O O O Si O O Si Si Si O Si Si O O O Si O Si O O Si O O O Si O O O O O Si Si O O Si O O O O O Si Si O O O O O O Si Si O Si O O O Si Si O O Si O O Si O Hf Hf O O O O O O O O O O O O Hf O O Hf Hf O O O Hf Hf O O Hf O Hf Hf O Hf Hf Hf Hf O O Hf O Hf O O O O O O O O O O Hf O O O O Hf Hf Hf Hf O O O O Hf O Hf O O Hf O O O O O C O C O C O O C O", "tags": "010011110010000101000110111100010010000011101100100010111111000110101101212112222211122112221222111211121121112222121111211121222112122222212111111111111111", "positions_angstrom": [[7.958, 3.794, 7.423], [6.117, 8.453, 9.803], [5.118, 6.359, 5.123], [9.864, 5.05, 5.872], [2.872, 9.778, 9.272], [0.737, 2.877, 9.51], [3.09, 4.28, 10.826], [6.151, 10.076, 11.78], [9.252, 0.925, 7.575], [0.346, 1.408, 5.442], [1.876, 5.385, 11.034], [6.62, 9.999, 7.437], [1.799, 3.466, 8.386], [5.679, 4.941, 7.212], [5.818, 0.955, 5.264], [0.778, 6.599, 11.431], [1.825, 1.175, 6.119], [6.018, 8.49, 11.439], [1.164, 7.209, 6.33], [4.845, 2.131, 5.815], [5.746, 4.946, 5.579], [6.39, 3.717, 9.473], [6.489, 2.29, 11.58], [1.703, 10.051, 6.125], [0.92, 1.385, 10.139], [4.575, 8.005, 12.046], [8.161, 6.279, 11.498], [7.306, 4.884, 11.668], [5.318, 7.782, 7.453], [0.31, 5.913, 6.904], [3.46, 8.271, 5.778], [1.772, 7.473, 12.414], [8.858, 8.914, 8.604], [5.643, 9.071, 8.386], [2.764, 8.933, 10.594], [2.117, 8.838, 8.203], [7.311, 4.863, 5.114], [4.976, 3.59, 5.063], [1.847, 2.175, 7.407], [2.095, 8.552, 6.605], [9.451, 7.486, 9.18], [8.116, 9.34, 14.848], [7.782, 0.576, 9.952], [9.296, 1.217, 5.945], [9.763, 6.166, 12.037], [3.116, 3.887, 9.236], [4.357, 10.012, 8.704], [9.771, 6.56, 7.93], [8.304, 6.643, 9.934], [6.4, 3.652, 7.896], [5.002, 7.804, 5.853], [8.697, 2.614, 5.369], [0.289, 7.496, 10.139], [8.28, 0.032, 5.396], [10.297, 0.29, 9.83], [8.296, 0.619, 12.662], [4.661, 4.426, 11.283], [8.962, 0.044, 8.938], [7.196, 0.803, 11.495], [2.861, 9.77, 13.112], [6.719, 10.214, 5.8], [3.318, 1.574, 5.541], [5.481, 2.404, 7.325], [-0.177, 10.568, 14.2], [8.708, 10.733, 14.215], [8.514, 4.124, 5.927], [2.302, 0.75, 9.604], [6.064, 8.851, 5.175], [6.202, 3.821, 11.061], [7.208, 7.518, 12.046], [1.253, 4.799, 7.636], [3.016, 8.538, 12.112], [4.85, 3.499, 20.98], [5.456, 10.647, 18.687], [6.314, 3.496, 22.372], [6.604, 2.032, 18.292], [-0.508, 5.262, 19.149], [-0.403, 6.999, 20.983], [-0.403, 10.504, 20.98], [-0.4, 3.502, 20.99], [7.572, 10.512, 20.782], [2.361, 8.753, 22.739], [2.126, 8.984, 15.837], [4.862, 6.111, 13.822], [4.573, 8.749, 19.136], [5.167, 5.244, 22.802], [2.324, 10.513, 20.783], [8.284, 1.587, 17.164], [1.786, 3.799, 17.605], [2.359, 5.251, 22.749], [3.737, 8.747, 21.273], [6.319, 6.996, 22.371], [3.127, 5.223, 15.104], [-0.078, 8.752, 22.792], [7.575, 3.5, 20.79], [3.731, 1.749, 21.272], [3.159, 5.235, 17.409], [7.033, 3.971, 15.853], [7.003, 7.663, 17.61], [8.981, 1.752, 21.274], [1.341, 1.508, 18.485], [3.035, 8.534, 17.485], [0.122, 10.457, 18.884], [5.172, 8.747, 22.798], [0.087, 7.137, 18.601], [2.941, 1.956, 17.364], [6.319, 10.501, 22.369], [0.071, 3.376, 18.63], [4.184, 1.791, 19.196], [7.031, 10.27, 17.538], [1.069, 6.999, 22.369], [4.846, 10.498, 20.983], [1.068, 3.5, 22.377], [7.607, 5.251, 22.746], [-0.86, 10.494, 17.147], [-0.085, 1.749, 22.801], [-1.164, 1.68, 19.199], [5.153, 8.805, 15.122], [-1.143, 8.766, 19.188], [1.863, 6.694, 17.718], [7.606, 1.748, 22.747], [-0.735, 7.423, 16.914], [4.021, 5.208, 19.195], [5.738, 6.893, 18.747], [5.164, 1.749, 22.798], [1.452, 8.96, 18.66], [2.357, 1.752, 22.745], [-0.082, 5.253, 22.804], [8.984, 8.752, 21.27], [5.527, 3.554, 18.889], [8.361, 8.814, 16.773], [8.983, 5.249, 21.278], [4.37, 6.918, 17.184], [7.574, 7.002, 20.786], [7.611, 8.753, 22.739], [2.326, 6.997, 20.786], [1.068, 10.504, 22.367], [2.324, 3.504, 20.791], [3.731, 5.246, 21.277], [3.962, 10.523, 17.372], [4.848, 6.995, 20.987], [1.714, 10.412, 14.597], [4.37, 3.511, 17.174], [6.603, 5.133, 18.728], [5.595, 3.358, 14.133], [2.382, 1.452, 15.58], [1.157, 3.129, 13.392], [6.327, 3.645, 14.988], [-1.034, 3.177, 17.116], [5.285, 9.932, 14.86], [8.172, 1.408, 15.201], [4.008, 5.677, 14.457], [2.63, 2.965, 11.692], [0.882, 1.604, 11.78], [1.514, 2.639, 12.363], [5.388, 11.057, 14.608]]}, "run_times": ["melt and quench of 2 cells with the learned potential PET-MAD, 64 runs (156 atoms): 2,138 to 4,787 s each on 4 vCPUs (AMD EPYC, Intel Xeon).", "r²SCAN relaxation, 121 runs (156 atoms): 128 to 679 s each on 16 vCPUs (AMD EPYC, Intel Xeon).", "HSE06 single point, 3 runs (156 atoms): 426 to 552 s each on 16 vCPUs (AMD EPYC)."]}